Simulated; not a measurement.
{"formula": "C3H9BF3P", "space_group": "P2_1/m", "property": "relaxed structure and formation energy", "method": {"name": "r²SCAN+rVV10", "program": "dft", "known_error": "On molecular and organic crystals with hydrogen in our tests, none with a Hubbard U, it put 14 formation energies 0.1 eV per atom below their measured enthalpies, and made volumes 5% too small, on average. Its competing phases and elements may have used any of our builds. Put on one zero, their energies agreed within 0.13 meV per atom in nine of ten, but about one magnetic run in fifty ended in another state."}, "notes": ["A learned potential took the relaxation's first steps, and DFT finished it. No distortion of lower symmetry was looked for, except any that an order of spins or orbitals brings, so the crystal may be unstable against one.", "The hull is built from a list of measured and predicted phases of these elements, in the same method. Most of those were relaxed by a learned potential and then loosely by DFT, which in a few left the potential's cell as it was.", "The formation energy leaves out zero-point energy, which matters with so much hydrogen.", "The cohesive energy is relative to free atoms, and not to free molecules.", "The groups are judged by their atoms' distances, and leave out bonds to metals.", "A label such as C1 counts that element's sites, in the structure's order.", "Our list of phases has no other structure of this formula, so none was compared.", "In a crystal of molecules, the gap in r²SCAN+rVV10 was typically 35 to 45% narrower than by G₀W₀ in our tests."], "values": {"formation_energy_eV_per_atom": -0.91, "energy_above_hull_meV_per_atom": 0, "cohesive_energy_eV_per_atom": 4.24, "band_gap_eV": 6.66, "gap_is_direct": false, "least_direct_gap_eV": 7.12, "density_g_per_cm3": 1.57, "volume_Å3_per_atom": 8.94, "magnetic_order": "none", "covalent_groups_of_non_metals_per_formula_unit": {"C3H9BF3P": 1}, "dimensions_of_bonding": 0, "is_polar": false, "nearest_neighbours_Å": {"C–H": 1.09, "B–F": 1.39, "C–P": 1.8}, "neighbours": {"C1 and C2": "3 H at 1.09 Å and 1 P at 1.80 Å", "H1, H2, H3, H4 and H5": "1 C at 1.09 Å", "B": "3 F (2 at 1.39 and 1 at 1.40 Å) and 1 P at 2.03 Å", "P": "3 C at 1.80 Å and 1 B at 2.03 Å", "F1 and F2": "1 B at 1.39 to 1.40 Å"}, "lowest_mixture_of_other_formulas": [{"formula": "CH4", "space_group": "I-43m", "share_of_atoms": 0.662, "formation_energy_eV_per_atom": -0.258, "structure_is_from": "the Materials Project"}, {"formula": "BF3", "space_group": "P2_1/c", "share_of_atoms": 0.235, "formation_energy_eV_per_atom": -3.015, "structure_is_from": "the Materials Project"}, {"formula": "P", "share_of_atoms": 0.059}, {"formula": "C", "share_of_atoms": 0.044}], "energy_above_that_mixture_meV_per_atom": -30}, "measured": ["Measured at 100 K: a = 5.838 Å, b = 9.170 Å, c = 6.675 Å and β = 113.36° (Burt et al., Inorganic chemistry, 2016; COD 4348578). The relaxed volume is 7.4% smaller. In the measured cell, the relaxed fractional coordinates put every atom but H within 0.11 Å of its measured place, and every H within 0.20 Å. A measured place of H is often rough, above all where it was found with X-rays, which hardly see H and put it too near the atom that it is bonded to.", "Measured: volume 9.65 Å³/atom (100 K, diffraction)."], "structure": {"cell": {"a": 5.693, "b": 8.876, "c": 6.605, "beta": 114.44}, "sites": [["C", "2e", 0.2244, 0.25, 0.4212], ["C", "4f", 0.2618, 0.5878, 0.7409], ["H", "2e", 0.2278, 0.25, 0.5875], ["H", "4f", 0.1773, 0.4856, 0.7735], ["H", "4f", 0.2428, 0.5881, 0.5696], ["H", "4f", 0.3239, 0.1501, 0.401], ["H", "4f", 0.4657, 0.5921, 0.8536], ["B", "2e", 0.8937, 0.25, 0.9035], ["P", "2e", 0.898, 0.25, 0.2117], ["F", "2e", 0.1502, 0.25, 0.9278], ["F", "4f", 0.2322, 0.6204, 0.2079]], "relaxed_in": "r²SCAN+rVV10", "before_relaxation": {"source": "a measured one from the Crystallography Open Database", "space_group": "P2_1/m", "cell": {"a": 5.838, "b": 9.17, "c": 6.675, "beta": 113.36}, "sites": [["C", "2e", 0.2049, 0.25, 0.4096], ["C", "4f", 0.2621, 0.5929, 0.7467], ["H", "2e", 0.214, 0.25, 0.561], ["H", "4f", 0.1834, 0.5043, 0.7718], ["H", "4f", 0.2483, 0.5942, 0.5956], ["H", "4f", 0.295, 0.163, 0.392], ["H", "4f", 0.4386, 0.5944, 0.8463], ["B", "2e", 0.8913, 0.25, 0.9008], ["P", "2e", 0.8917, 0.25, 0.2048], ["F", "2e", 0.1347, 0.25, 0.9198], ["F", "4f", 0.2317, 0.6249, 0.2085]]}}, "notes_on_the_results": {"notes": ["Its volume ends 7% smaller than in the measured structure from which it began. The calculation leaves out thermal and zero-point expansion.", "The strongest bonds, judged by their lengths, form separate C₃H₉BPF₃ groups, and the shortest contact between those is H–F at 2.36 Å. Between atoms other than H it is C–F at 3.26 Å.", "The formation energy is relative to graphite, H₂ molecules, α-rhombohedral B, black P (measured enthalpies usually start from red P or else from white P, which lies higher) and F₂ molecules.", "The relaxed crystal is itself among the listed phases, and the Materials Project or the COD lists a sample in its space group.", "No moments survive from a start with parallel spins.", "The band gap is indirect, from the zone-boundary point k = (0, 0, 0.5) to the zone-boundary point k = (0.5, 0, 0). The least direct gap lies at a point near k = (0.35, 0, 0.22). Here k is in the reciprocal axes of the conventional cell."]}, "run_times": {"relaxation_and_ground_state": ["The learned potential PET-MAD, first guess at the structure, which DFT may not use (34 atoms): 22 s on 4 vCPUs (AMD EPYC).", "r²SCAN+rVV10 single point (34 atoms, 32 k-points, spin-polarised): 8 s on 16 vCPUs (AMD EPYC).", "r²SCAN+rVV10 relaxation, 2 runs (34 atoms): 12 s (144 k-points, 2 steps) and 16 s (32 k-points, 11 steps) on 16 vCPUs (AMD EPYC).", "r²SCAN+rVV10 single point with band energies, 3 runs (34 atoms, 32 k-points): from 6 s (bands at 10 k-points) to 10 s (bands at 80 k-points) on 16 vCPUs (AMD EPYC), summing to 23 s.", "Together these used 17 vCPU-minutes."]}}